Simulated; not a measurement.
{"formula": "LiCu3TiSe4", "space_group": "P-43m", "property": "effective masses", "method": {"name": "r²SCAN without spin–orbit coupling or phonons, as the bare bands' conductivity masses, averaged over each edge's carriers at 300 K", "program": "The DFT code and BoltzTraP2 26.3.1", "known_error": "In our tests against HSE06 with spin–orbit coupling, r²SCAN's mean masses were 8% off for the electrons of 12 semiconductors and 13% off for the holes of nine, which were mostly too light."}, "notes": ["The distance to the next band is the least at one k-point, among the states within 0.1 eV of the edge.", "The remaining notes are on the crystal's structure and ground state.", "r²SCAN puts Cu's and Ag's filled d levels too high, so such a compound's gap is typically 0.6 to 1.1 eV too narrow, and can close."], "values": {"electron_mass_mₑ": 1.6, "electron_density_of_states_mass_mₑ": 3.4, "effective_density_of_conduction_states_at_300_K_per_cm3": 1.5e+20, "conduction_bottom_at": "X", "distance_to_the_next_conduction_band_eV": 0.34, "hole_mass_mₑ": 0.83, "hole_density_of_states_mass_mₑ": 1.8, "effective_density_of_valence_states_at_300_K_per_cm3": 6.2e+19, "valence_top_at": "R", "distance_to_the_next_valence_band_eV": 0.0}, "structure": {"cell": {"a": 5.707}, "sites": [["Li", "1a", 0, 0, 0], ["Cu", "3c", 0, 0.5, 0.5], ["Ti", "1b", 0.5, 0.5, 0.5], ["Se", "4e", 0.2572, 0.2572, 0.2572]], "relaxed_in": "r²SCAN", "starting_structure": "a calculated one, made by putting other elements into a structure from the Materials Project or the Crystallography Open Database and relaxing it with the learned potential PET-OMat"}, "ground_state": {"method": "r²SCAN", "program": "dft", "energy_above_hull_meV_per_atom": 0, "magnetic_order": "none"}, "notes_on_the_results": {"notes": ["Three bands meet at the valence top, to within 5 meV."]}, "run_times": {"this_property": ["r²SCAN single point with band energies, 4 runs (9 atoms, 54 k-points): from 9 s (bands at 20 k-points) to 35 s (bands at 128 k-points) on 4 vCPUs (Intel Xeon), summing to 90 s.", "r²SCAN single point with band energies, 2 runs (9 atoms, 54 k-points, bands at 320 k-points): 11 to 15 s each on 16 vCPUs (AMD EPYC).", "BoltzTraP2, band interpolation and Boltzmann transport (9 atoms, 8 bands, 242 irreducible k-points): 10 s on 4 vCPUs (Intel Xeon).", "Together these used 14 vCPU-minutes."]}}